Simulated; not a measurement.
{"formula": "NiInCr4S8", "space_group": "F-43m", "property": "effective masses", "method": {"name": "r²SCAN without spin–orbit coupling or phonons, as the bare bands' conductivity masses, averaged over each edge's carriers at 300 K", "program": "The DFT code and BoltzTraP2 26.3.1", "known_error": "We have no test on magnets or on bands as narrow as its holes', whose masses depend strongly on the functional, and whose real carriers often hop as small polarons."}, "notes": ["The distance to the next band is the least at one k-point, among the states within 0.1 eV of the edge.", "The masses are averaged over magnetic domains.", "Spin–orbit coupling on its heavy atoms can change the masses markedly.", "Spin–orbit coupling splits a degenerate valence top, and in our tests on nine cubic crystals made the holes' density-of-states mass 1.8 times lighter.", "The moments are held in their order, which a real crystal may have lost at 300 K. Another order, even of nearly the same energy, can halve or double a heavy mass.", "The remaining notes are on the crystal's structure and ground state.", "r²SCAN's large moments can open a gap in a chalcogenide or pnictide of Fe, Co or Ni that is really a metal, as FeSe is, though a real gap may also be over twice as wide.", "r²SCAN can choose the wrong magnetic order, or give one to a crystal that really has none."], "caution": "Some of these results are doubtful; see the notes after them.", "structure": {"cell": {"a": 10.04}, "sites": [["Ni", "4a", 0, 0, 0], ["In", "4c", 0.25, 0.25, 0.25], ["Cr", "16e", 0.6307, 0.6307, 0.6307], ["S", "16e", 0.3898, 0.3898, 0.3898], ["S", "16e", 0.8694, 0.8694, 0.8694]], "relaxed_in": "r²SCAN", "starting_structure": "a calculated one, made by putting other elements into a structure from the Materials Project or the Crystallography Open Database and relaxing it with the learned potential PET-OMat"}, "values": {"electron_mass_mₑ": 1.6, "electron_density_of_states_mass_mₑ": 2.1, "effective_density_of_conduction_states_at_300_K_per_cm3": 7.8e+19, "distance_to_the_next_conduction_band_of_its_spin_eV": 0.04, "hole_mass_mₑ": 4.7, "hole_density_of_states_mass_mₑ": 7.3, "effective_density_of_valence_states_at_300_K_per_cm3": 5e+20, "distance_to_the_next_valence_band_of_its_spin_eV": 0.0}, "ground_state": {"method": "r²SCAN", "program": "dft", "energy_above_hull_meV_per_atom": 0, "magnetic_order": "antiferromagnetic"}, "notes_on_the_results": {"notes": ["Two bands of one spin meet at the valence top.", "HSE06 puts a band edge in another valley, so the masses may differ from these.", "The gap of these bands, 0.74 eV, is well under HSE06's, 1.54, but HSE06 can overstate the gaps of such compounds, so either may be the nearer.", "The magnetic cell is twice as large as the crystal's primitive cell. That folds the bands, so the next band can be the same one, brought from another wavevector.", "The remaining notes are on the crystal's structure and ground state.", "In its magnetic order, a distortion strains the crystal by up to 2.1% and shifts atoms by up to 0.08 Å, which is averaged out in the structure that is given."]}, "run_times": {"this_property": ["r²SCAN single point with band energies, 6 runs (28 atoms, 72 k-points, spin-polarised): from 23 s (bands at 6 k-points) to 5.1 min (bands at 320 k-points) on 16 vCPUs (AMD EPYC), summing to 15 min.", "BoltzTraP2, band interpolation and Boltzmann transport (28 atoms, 18 bands, 234 irreducible k-points): 7 s on 4 vCPUs (AMD EPYC).", "Together these used 4.0 vCPU-hours."]}}